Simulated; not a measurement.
{"formula": "Hf2Mn3Ge", "space_group": "R-3m", "property": "orbital make-up of the electronic states", "method": {"name": "r²SCAN, with Löwdin's projections of the states", "program": "our DFT code", "known_error": "In our tests on 61 crystals, our DFT code and VASP agreed within 0.05 eV on a centre and 1 point on a share nine times in ten, but another choice of orbitals often changes a share by 10 to 60% of itself, and typically moves a centre by 0.1 eV, or by 0.3 for an early metal's d and 0.7 for a metal's p."}, "notes": ["Our DFT code projects the states on free atoms' orbitals, made orthogonal by Löwdin's method, and our own script averages over energy, so counts and shares are approximate.", "A shell's centre is the mean energy of the middle 80% of its filled states, over all its element's atoms, and its marks are the means around their 10% and 90% points. Its count includes its share of the bonds, so a formally empty shell has one too.", "Energies are from the Fermi level, and states are counted down to −12 eV, or −17 for Hf 5d, Ge 4s and Ge 4p. A shell may have gaps between its marks, so its centre is a mean and needn't be a level. Weight in a distant band can pull a mark far out, and the centre too.", "Densities of states are of both spins, and are converged to about 5%, except beside narrow peaks and in dips. Those at the Fermi level are averaged over about 0.1 eV, so beside a steep edge they take in its tail.", "The rest of the states lies in shells that aren't named, such as most elements' outer s, or in no orbital, as between the atoms. Most metals' empty p shells aren't projected on, so their neighbours' counts and shares take in part of that weight.", "These states are calculated without spin–orbit coupling, which would split Hf 5d.", "The remaining notes are on the crystal's structure and ground state.", "r²SCAN can give a metal moments that are too large, or that the real one lacks, and can choose the wrong order.", "r²SCAN's large moments on Mn made several metals' volumes over 5% too large in our tests."], "caution": "The crystal's structure or ground state is in some doubt; see the notes after the results.", "values": {"filled_shells": {"Hf 5d": {"electrons_per_atom": 3.2, "centre_eV": -1.96, "lower_mark_eV": -5.1, "upper_mark_eV": -0.3}, "Mn 3d": {"electrons_per_atom": 5.7, "centre_eV": -2.57, "lower_mark_eV": -4.1, "upper_mark_eV": -0.7}, "Ge 4s": {"electrons_per_atom": 1.4, "centre_eV": -9.56, "lower_mark_eV": -10.5, "upper_mark_eV": -3.9}, "Ge 4p": {"electrons_per_atom": 3.2, "centre_eV": -3.89, "lower_mark_eV": -5.9, "upper_mark_eV": -1.3}}, "states_at_the_fermi_level_per_eV_per_atom": 0.72, "mean_states_per_eV_per_atom_in_ranges_from_the_fermi_level": {"−1.5 to 0 eV": 0.91, "−0.3 to 0 eV": 0.88, "0 to 0.3 eV": 0.51, "0 to 1.5 eV": 0.84}, "shares_at_the_fermi_level_percent": {"Mn 3d": 49, "Hf 5d": 34, "Ge 4p": 4, "the rest": 13}, "states_at_the_fermi_level_per_eV_per_atom_of_its_element": {"Hf 5d": 0.73, "Mn 3d": 0.7, "Ge 4s": 0.013, "Ge 4p": 0.15}}, "structure": {"cell": {"a": 5.079, "c": 12.687}, "sites": [["Hf", "6c", 0, 0, 0.377], ["Mn", "9d", 0.5, 0, 0.5], ["Ge", "3a", 0, 0, 0]], "relaxed_in": "r²SCAN", "starting_structure": "a calculated one from the Alexandria database"}, "ground_state": {"method": "r²SCAN", "program": "our DFT code", "energy_above_hull_meV_per_atom": 91, "magnetic_order": "ferrimagnetic"}, "notes_on_the_results": {"notes": ["Within 1.5 eV of the Fermi level the density of states, per eV and atom and averaged over about 0.1 eV, is highest (1.22) at +0.75 eV. Within 1.5 eV of the Fermi level it is lowest (0.44) at +0.20 eV.", "The remaining notes are on the crystal's structure and ground state.", "Another structure of this formula, one from Alexandria in space group P6_3/mmc, lies 41 meV per atom below the crystal.", "A non-collinear magnetic order, of which none was calculated, is likely to be lower.", "In its magnetic order, a distortion strains the crystal by up to 1.7% and shifts atoms by up to 0.02 Å, which is averaged out in the structure that is given."]}, "run_times": {"this_property": ["Our DFT code, r²SCAN single point with density of states (6 atoms, 9×9×9 k-mesh, 16×16×16 k-mesh for the density of states, spin-polarised): 2.0 min on 16 vCPUs (Intel Xeon)."]}}